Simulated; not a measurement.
{"formula": "Na3Cu2O4", "space_group": "P2_1/c", "property": "refractive index and optical absorption", "method": {"name": "r²SCAN by independent particles, moved to HSE06's gap, without excitons, local fields, phonons or spin–orbit coupling", "program": "dft", "known_error": "We have no test on magnets, and in our tests on 54 other crystals with direct gaps over 1.2 eV, it missed the refractive index measured below the gap by 3% on average."}, "notes": ["HSE06 can hold up moments and open a false gap in a compound of more than divalent copper that is really a metal.", "The onsets share the error of HSE06's gap. In our tests on nine magnetic oxides of copper, HSE06's gap was always wider than the measured one, by 1.4 eV on average.", "The remaining notes are on the crystal's structure and ground state.", "r²SCAN can choose the wrong magnetic order, or give one to a crystal that really has none."], "caution": "Some of these results are doubtful; see the notes after them.", "structure": {"cell": {"a": 5.641, "b": 11.023, "c": 8.227, "beta": 112.77}, "sites": [["Na", "4e", 0.1031, 0.0811, 0.3785], ["Na", "4e", 0.1082, 0.698, 0.8764], ["Na", "4e", 0.134, 0.1097, 0.9533], ["Cu", "4e", 0.4653, 0.5799, 0.2243], ["Cu", "4e", 0.4976, 0.6685, 0.736], ["O", "4e", 0.2381, 0.0567, 0.6945], ["O", "4e", 0.2368, 0.7182, 0.1706], ["O", "4e", 0.274, 0.5438, 0.7122], ["O", "4e", 0.2821, 0.206, 0.2342]], "relaxed_in": "r²SCAN", "starting_structure": "a calculated one from the Materials Project"}, "values": {"refractive_index_at_long_wavelengths": 1.99, "electronic_permittivity": 3.98, "refractive_index_at_589_nm": 2.43, "refractive_index_at_589_nm_by_polarisation": {"at 5° from c": 1.73, "nearly perpendicular to the bc plane": 2.38, "along b": 3.03}, "birefringence_at_long_wavelengths": 0.616, "birefringence_at_589_nm": 1.302, "abbe_number": null, "onset_of_direct_absorption_at_1_per_μm_eV": 1.99, "onset_above_band_gap_eV": 0.14, "onset_of_direct_absorption_at_10_per_μm_eV": 2.11, "direct_absorption_at_589_nm_per_μm": 10, "efficiency_of_an_ideal_solar_cell_0.5_μm_thick_by_direct_absorption_percent": 20.0}, "ground_state": {"method": "r²SCAN", "program": "dft", "energy_above_hull_meV_per_atom": 0, "magnetic_order": "antiferromagnetic"}, "notes_on_the_results": {"notes": ["Every transition is moved up by 1.63 eV, which makes the least direct gap 1.90 eV, as in HSE06. The band gap in HSE06 is 1.84 eV, and without phonons nothing is absorbed between the two.", "The transition across r²SCAN's least direct gap is forbidden or nearly so: its Kane energy 2|p|²/m is under 0.01 eV. The first transition at that point whose mean Kane energy is 1 eV or more lies 2.72 eV higher.", "The polarisations' onsets lie close together: their spread, from where one reaches 1 per μm to where all do, is 0.05 eV.", "Up to 9 eV, the mean ε₂, smoothed by 0.1 eV, has 6 peaks, of which the lowest in energy and the most prominent are 2.1 at 2.2 eV, 4.2 at 3.5 eV, 4.2 at 4.8 eV and 3.3 at 7.8 eV.", "Light of 589 nm lies above the direct gap, so the index there is the real part of a complex one, which we haven't tested and which can change fast with the wavelength. The mean index doesn't rise from 656 nm to 486, where it is 2.26 and 1.92, so it has no Abbe number.", "Sunlight (AM1.5G) offers 18.5 mA/cm² above the band gap of 1.84 eV, of which a film 500 nm thick on a mirror, with no reflection at its front, absorbs 14.1 by direct transitions. With only the radiative loss of a perfect absorber with that gap, a film's efficiency would be 20.0%. That is as uncertain as the absorption near the edge.", "The shift exceeds the gap that it corrects, so the strength of the absorption near the edge is uncertain. Where that absorption is strong, the index is uncertain too, even at long wavelengths. In a magnet one shift for all transitions is crude, and those within an ion's own shell, which colour many such crystals, are missing.", "The remaining notes are on the crystal's structure and ground state.", "Against the structure on which the magnetic orders were first compared, the lowest one's relaxation shifts atoms by up to 0.06 Å.", "Without a U, the gap in r²SCAN of a compound with moments on an open d shell can be several times too narrow."]}, "run_times": {"this_property": ["HSE06 single point with band energies (72 atoms, 6 k-points, bands at 1 k-point, spin-polarised): 61 s on 32 vCPUs (AMD EPYC).", "r²SCAN single point with independent-particle optics (72 atoms, 120 k-points, 60-point k-mesh for the optics, 561 bands, k·p interpolation between the k-points, spin-polarised): 7.2 min on 16 vCPUs (AMD EPYC).", "r²SCAN single point with independent-particle optics (72 atoms, 120 k-points, 1 k-point for the optics, 81 empty bands, spin-polarised): 16 min on 16 vCPUs (AMD EPYC).", "Together these used 6.6 vCPU-hours."]}}